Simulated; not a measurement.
{"formula": "C5H6N4", "space_group": "P-1", "property": "effective masses", "method": {"name": "r²SCAN+rVV10 without spin–orbit coupling or phonons, as the bare bands' conductivity masses, averaged over each edge's carriers at 300 K", "program": "The DFT code and BoltzTraP2 26.3.1"}, "notes": ["A carrier's mass is the harmonic mean over directions.", "The distance to the next band is the least at one k-point, among the states within 0.1 eV of the edge.", "Coordinates of k are in the reciprocal axes of the conventional cell.", "The remaining notes are on the crystal's structure and ground state.", "In a crystal of molecules, the gap in r²SCAN+rVV10 was typically 35 to 45% narrower than by G₀W₀ in our tests."], "caution": "Some of these results are doubtful; see the notes after them.", "structure": {"cell": {"a": 5.395, "b": 6.936, "c": 7.563, "alpha": 86.26, "beta": 73.18, "gamma": 81.88}, "sites": [["C", "2i", -0.0024, 0.3385, 0.2456], ["C", "2i", 0.0129, 0.7292, 0.5598], ["C", "2i", 0.0189, 0.8333, 0.2139], ["C", "2i", 0.2036, 0.1256, 0.6397], ["C", "2i", 0.2398, 0.7406, 0.2565], ["H", "2i", 0.0186, 0.8681, 0.0726], ["H", "2i", 0.2318, 0.5046, 0.9], ["H", "2i", 0.3608, 0.2659, 0.1691], ["H", "2i", 0.3829, 0.0477, 0.6603], ["H", "2i", 0.3863, 0.5605, 0.6684], ["H", "2i", 0.423, 0.7084, 0.1498], ["N", "2i", 0.2076, 0.177, 0.4658], ["N", "2i", 0.2149, 0.3275, 0.1149], ["N", "2i", 0.233, 0.5876, 0.7821], ["N", "2i", 0.2384, 0.6868, 0.4297]], "relaxed_in": "r²SCAN+rVV10", "starting_structure": "a measured one from the Crystallography Open Database"}, "values": {"electron_mass_mₑ": 2.8, "electron_masses_by_direction_mₑ": {"at 14° from c": 1.9, "at 12° from the normal to the bc plane": 3.2, "at 13° from the normal to the ac plane": 4.9}, "electron_density_of_states_mass_mₑ": 3.0, "effective_density_of_conduction_states_at_300_K_per_cm3": 1.3e+20, "conduction_bottom_at": "zone-boundary point k = (0.5, 0, 0)", "distance_to_the_next_conduction_band_eV": 0.07, "hole_mass_mₑ": 7.4, "hole_masses_by_direction_mₑ": {"at 20° from [101]": 3.9, "at 15° from [11−1]": 9.3, "at 22° from [1−1−1]": 27}, "hole_density_of_states_mass_mₑ": 10, "effective_density_of_valence_states_at_300_K_per_cm3": 8.1e+20, "valence_top_at": "zone-boundary point k = (0.5, 0, 0)", "distance_to_the_next_valence_band_eV": 0.0}, "ground_state": {"method": "r²SCAN+rVV10", "program": "dft", "energy_above_hull_meV_per_atom": 177, "magnetic_order": "none"}, "notes_on_the_results": {"notes": ["The remaining notes are on the crystal's structure and ground state.", "Its volume ends 8% smaller than in the measured structure from which it began. The calculation leaves out thermal and zero-point expansion."], "on_the_method": {"known_error": "We have no test on crystals of molecules or on bands as narrow as its holes', whose masses depend strongly on the functional, and whose real carriers often hop as small polarons."}}, "run_times": {"this_property": ["r²SCAN+rVV10 single point with band energies, 6 runs (30 atoms, 40 k-points): from 6 s (bands at 1 k-point) to 14 s (bands at 320 k-points) on 16 vCPUs, summing to 62 s.", "BoltzTraP2, band interpolation and Boltzmann transport (30 atoms, 6 bands, 542 irreducible k-points): 7 s on 4 vCPUs (AMD EPYC).", "Together these used 17 vCPU-minutes."]}}